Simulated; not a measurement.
{"formula": "CaPbF6", "space_group": "Fm-3m", "property": "band gap under pressure", "method": {"name": "r²SCAN, from cells of slightly less and more volume with the shape and atoms relaxed, at 0 K", "program": "dft", "known_error": "In our tests of r²SCAN on nine mostly stiff crystals without moments, the gap's dE/d ln V was on average 1.0 eV from the measured one and its dE/dP 7 meV per GPa, though a soft crystal's error per GPa can be many times that."}, "notes": ["The slopes leave out spin–orbit coupling, which can change them.", "The remaining notes are on the crystal's structure and ground state.", "The gap of a halide in r²SCAN is typically 25 to 35% too narrow, by our tests."], "values": {"gap_slope_with_pressure_meV_per_GPa": 98.1, "gap_slope_with_log_volume_eV": -5.58, "least_direct_gap_slope_with_log_volume_eV": -5.58, "hydrostatic_bulk_modulus_GPa": 56.9}, "structure": {"cell": {"a": 8.622}, "sites": [["Ca", "4a", 0, 0, 0], ["Pb", "4b", 0.5, 0.5, 0.5], ["F", "24e", 0.2603, 0, 0]], "relaxed_in": "r²SCAN", "starting_structure": "a calculated one from the Materials Project"}, "ground_state": {"method": "r²SCAN", "program": "dft", "energy_above_hull_meV_per_atom": 8, "band_gap_eV": 4.52, "band_gap_with_spin_orbit_eV": 4.54, "magnetic_order": "none"}, "notes_on_the_results": {"notes": ["With 2% less and more volume (steps of 0.02 in ln V), and the shape and atoms relaxed, the pressure changes by +1.20 and −1.08 GPa, which is a bulk modulus of 56.9 GPa.", "The r²SCAN gap changes by +115 meV when squeezed and by −109 meV when stretched, so dE/d ln V is −5.58 eV and dE/dP is 98.1 meV per GPa.", "The gap stays direct, so the least direct gap has nearly the same slope."]}, "run_times": {"this_property": ["r²SCAN relaxation in a fixed cell, 3 runs (8 atoms, 6×6×6 k-mesh): from 10 s (2 steps) to 17 s (3 steps) on 4 vCPUs (AMD EPYC), summing to 39 s.", "r²SCAN single point with band energies, 3 runs (8 atoms, 4×4×4 k-mesh, bands at 22 k-points): 12 s each on 4 vCPUs (AMD EPYC), summing to 36 s.", "Together these used 5.0 vCPU-minutes."]}}